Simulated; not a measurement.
{"formula": "La6Cu6O17", "space_group": "P312", "property": "relaxed structure and formation energy", "method": {"name": "r²SCAN", "program": "dft", "known_error": "On oxides and halides in our tests, it missed measured formation enthalpies by 0.07 eV per atom and volumes by 1% on average. Its competing phases and elements may have used any of our builds. Put on one zero, their energies agreed within 0.13 meV per atom in nine of ten, but about one magnetic run in fifty ended in another state."}, "notes": ["A learned potential took the relaxation's first steps, and DFT finished it. No distortion of lower symmetry was looked for, except any that an order of spins or orbitals brings, so the crystal may be unstable against one.", "The hull is built from a list of measured and predicted phases of these elements, in the same method. Most of those were relaxed by a learned potential and then loosely by DFT, which in a few left the potential's cell as it was.", "In our tests the cohesive energies of 22 transition metals missed by 0.4 eV per atom on average, and a compound carries its elements' errors in proportion.", "The states at the Fermi level are averaged over about 0.1 eV.", "A label such as La1 counts that element's sites, in the structure's order.", "The formation energy is relative to double hcp La, fcc Cu and O₂ molecules.", "The relaxed crystal is itself among the listed phases, one from the Materials Project."], "caution": "Some of these results are doubtful; see the notes after them.", "values": {"formation_energy_eV_per_atom": -2.232, "energy_above_hull_meV_per_atom": 81, "cohesive_energy_eV_per_atom": 5.52, "band_gap_eV": 0.0, "states_at_fermi_level_per_eV_per_atom": 0.14, "unenhanced_sommerfeld_coefficient_mJ_per_K2_per_mol_of_atoms": 0.34, "density_g_per_cm3": 6.1, "volume_Å3_per_atom": 13.97, "magnetic_order": "none", "dimensions_of_bonding": 3, "is_polar": false, "nearest_neighbours_Å": {"Cu–O": 1.84, "La–O": 2.16}, "neighbours": {"La1": "7 O (1 at 2.16, 3 at 2.54 and 3 at 2.65 Å) [1 more O at 3.08 Å]", "La2": "8 O at 2.40 to 2.67 Å", "La3": "7 O (3 at 2.41, 3 at 2.44 and 1 at 2.90 Å)", "Cu1 and Cu2": "4 O at 1.84 to 1.99 Å [CuO₄ square]", "O1": "2 La at 2.16 Å (180° apart)", "O2": "3 Cu at 1.87 Å", "O3": "3 Cu at 1.96 Å and 2 La at 2.67 Å", "O4": "3 Cu at 1.99 Å and 2 La at 2.57 Å", "O5": "3 Cu at 1.89 Å and 2 La at 2.90 Å", "O6 and O7": "1 Cu at 1.84 to 1.85 Å and 3 La at 2.40 to 2.65 Å"}, "shortest_distances_of_other_pairs_Å": {"Cu–Cu": 3.23, "La–Cu": 3.25, "La–La": 3.86}, "lowest_mixture_of_other_formulas": [{"formula": "LaCuO3", "space_group": "R-3c", "share_of_atoms": 0.517, "formation_energy_eV_per_atom": -2.266, "structure_is_from": "the Materials Project"}, {"formula": "La2CuO4", "space_group": "I4/mmm", "share_of_atoms": 0.241, "formation_energy_eV_per_atom": -2.874, "structure_is_from": "the Materials Project"}, {"formula": "LaCu2O4", "space_group": "C2/c", "share_of_atoms": 0.241, "formation_energy_eV_per_atom": -1.852, "structure_is_from": "the Materials Project"}], "energy_above_that_mixture_meV_per_atom": 81}, "structure": {"cell": {"a": 6.682, "c": 10.476}, "sites": [["La", "2g", 0, 0, 0.2058], ["La", "2h", "1/3", "2/3", 0.2547], ["La", "2i", "2/3", "1/3", 0.2768], ["Cu", "3j", 0.503, 0.497, 0], ["Cu", "3k", 0.1613, 0.8387, 0.5], ["O", "1a", 0, 0, 0], ["O", "1b", 0, 0, 0.5], ["O", "1c", "1/3", "2/3", 0], ["O", "1d", "1/3", "2/3", 0.5], ["O", "1e", "2/3", "1/3", 0], ["O", "6l", 0.0042, 0.3213, 0.3557], ["O", "6l", 0.3767, 0.0108, 0.8442]], "relaxed_in": "r²SCAN", "before_relaxation": {"source": "a calculated one from the Alexandria database", "space_group": "P312", "cell": {"a": 6.732, "c": 10.525}, "sites": [["La", "2g", 0, 0, 0.2056], ["La", "2h", "1/3", "2/3", 0.2547], ["La", "2i", "2/3", "1/3", 0.2752], ["Cu", "3j", 0.5028, 0.4972, 0], ["Cu", "3k", 0.1617, 0.8383, 0.5], ["O", "1a", 0, 0, 0], ["O", "1b", 0, 0, 0.5], ["O", "1c", "1/3", "2/3", 0], ["O", "1d", "1/3", "2/3", 0.5], ["O", "1e", "2/3", "1/3", 0], ["O", "6l", 0.0038, 0.3222, 0.3539], ["O", "6l", 0.3753, 0.0105, 0.8426]]}}, "notes_on_the_results": {"notes": ["Through its 7 O, La1 shares edges with 6 La, and corners with 1 La and 6 Cu. Through its 8 O, La2 shares edges with 6 La and 6 Cu, and corners with 2 La. Through its 7 O, La3 shares edges with 6 La and 3 Cu, and corners with 1 La and 3 Cu. Through its 4 O, Cu1 shares edges with 4 La, and corners with 2 La and 4 Cu (Cu–O–Cu 120°). Through its 4 O, Cu2 shares edges with 2 La, and corners with 4 La and 4 Cu (Cu–O–Cu 120°).", "Another structure of this formula, one from the Materials Project in space group C2/m, lies 12 meV per atom below the crystal. That structure has a formation energy of −2.244 eV per atom and 14.1 Å³ per atom, and is listed with 29 atoms in its primitive cell. On its own mesh of k-points, that structure's gap is zero in r²SCAN.", "No lower state came from starting with parallel or opposed spins.", "By the formula's charges, there are holes on its Cu or its anions, which r²SCAN may spread too far. So the real crystal may have moments or a gap, as most other salts with such holes do in our calculations."]}, "run_times": {"relaxation_and_ground_state": ["The learned potential PET-MAD, first guess at the structure, which DFT may not use (29 atoms): 12 s on 4 vCPUs (Intel Xeon).", "r²SCAN single point, 3 runs (29 atoms): from 37 s (81 k-points, light settings) to 38 s (96 k-points, light settings) on 4 vCPUs (AMD EPYC), summing to 1.9 min.", "r²SCAN single point, 14 runs: from 25 s (29 atoms, 81 k-points, spin-polarised, light settings) to 1.7 min (58 atoms, 48 k-points, spin-polarised, light settings) on 16 vCPUs (AMD EPYC), summing to 11 min.", "r²SCAN relaxation (29 atoms, 144 k-points, 5 steps): 32 s on 16 vCPUs (AMD EPYC).", "r²SCAN single point with band energies (29 atoms, 144 k-points, bands at 91 k-points): 53 s on 16 vCPUs (AMD EPYC).", "Together these used 3.6 vCPU-hours."]}}